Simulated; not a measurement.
{"formula": "C15H10Cl3HgN3O", "space_group": "P-1", "property": "Bader charges", "method": {"name": "r²SCAN+rVV10, with Bader's analysis of the density", "program": "our DFT code", "known_error": "In our tests on over 100 crystals, our DFT code's and VASP's mean charges of an element differed by 0.01 e in the median, and by about 0.3 e at most, in perchlorates, where our DFT code's match a calculation with all the electrons."}, "notes": ["Sites are numbered by element in the order of the structure's list, and are given only where an element's atoms differ by 0.05 e or more.", "A Bader charge is not an oxidation state: in a salt it's usually smaller, and in an alloy it also counts how the atoms share the space.", "Our own script averages the atoms' charges, and gives any maximum of the density on a bond between two like atoms of a non-metal or metalloid to those atoms.", "The values leave out spin–orbit coupling.", "The remaining notes are on the crystal's structure and ground state.", "In a crystal of molecules, the gap in r²SCAN+rVV10 was typically 35 to 45% narrower than by G₀W₀ in our tests."], "structure": {"cell": {"a": 7.362, "b": 9.559, "c": 11.316, "alpha": 77.62, "beta": 82.13, "gamma": 75.89}, "sites": [["Hg", "2i", 0.0571, 0.4338, 0.1803], ["C", "2i", 0.0197, 0.0995, 0.7136], ["C", "2i", 0.0362, 0.7775, 0.2314], ["C", "2i", 0.1103, 0.3551, 0.6078], ["C", "2i", 0.1637, 0.2325, 0.5534], ["C", "2i", 0.276, 0.2382, 0.4327], ["C", "2i", 0.3414, 0.0378, 0.9003], ["C", "2i", 0.3627, 0.8955, 0.8869], ["C", "2i", 0.3958, 0.805, 0.3821], ["C", "2i", 0.4145, 0.2839, 0.8289], ["C", "2i", 0.4181, 0.6626, 0.3673], ["C", "2i", 0.4284, 0.1387, 0.8146], ["C", "2i", 0.445, 0.0596, 0.3022], ["C", "2i", 0.4679, 0.9096, 0.2915], ["C", "2i", 0.4724, 0.8455, 0.7865], ["C", "2i", 0.4905, 0.3814, 0.7404], ["O", "2i", 0.3016, 0.3546, 0.3691], ["N", "2i", 0.0119, 0.3482, 0.7162], ["N", "2i", 0.1205, 0.1043, 0.6072], ["N", "2i", 0.3407, 0.1026, 0.4055], ["H", "2i", 0.0163, 1.0041, 0.2436], ["H", "2i", 0.1187, 0.7804, 0.1443], ["H", "2i", 0.1497, 0.4578, 0.5659], ["H", "2i", 0.2942, 0.8204, 0.9529], ["H", "2i", 0.2894, 0.0256, 0.4687], ["H", "2i", 0.3197, 0.8341, 0.4657], ["H", "2i", 0.3423, 0.3183, 0.9113], ["H", "2i", 0.3615, 0.5845, 0.4378], ["H", "2i", 0.479, 0.4925, 0.7527], ["H", "2i", 0.4873, 0.7332, 0.777], ["Cl", "2i", 0.1143, 0.7179, 0.6852], ["Cl", "2i", 0.1973, 0.0974, 0.0233], ["Cl", "2i", 0.2366, 0.5457, 0.0176]], "relaxed_in": "r²SCAN+rVV10", "starting_structure": "a measured one from the Crystallography Open Database"}, "values": {"mean_charges_e": {"Hg": 0.9, "C": 0.28, "O": -1.23, "N": -1.31, "H": 0.13, "Cl": -0.41}, "charges_of_unlike_sites_e": {"C1": 0.6, "C2": 0.57, "C3": 0.57, "C4": 0.56, "C5": 1.55, "C6": 0.03, "C7": 0.03, "C8": -0.06, "C9": -0.04, "C10": -0.03, "C11": 0.01, "C12": 0.4, "C13": -0.01, "C14": 0.01, "C15": -0.02, "N1": -1.29, "N2": -1.28, "N3": -1.35, "H1": 0.11, "H2": 0.11, "H3": 0.11, "H4": 0.09, "H5": 0.47, "H6": 0.05, "H7": 0.09, "H8": 0.07, "H9": 0.09, "H10": 0.11, "Cl1": -0.49, "Cl2": -0.26, "Cl3": -0.49}, "mean_basin_volumes_Å3": {"Hg": 23.8, "C": 9.4, "O": 16.7, "N": 14.2, "H": 5.8, "Cl": 31.1}}, "ground_state": {"method": "r²SCAN+rVV10", "program": "our DFT code", "energy_above_hull_meV_per_atom": 275, "magnetic_order": "none"}, "notes_on_the_results": {"notes": ["The remaining notes are on the crystal's structure and ground state.", "Its volume ends 6% smaller than in the measured structure from which it began. The calculation leaves out thermal and zero-point expansion."]}, "run_times": {"this_property": ["Our DFT code, r²SCAN+rVV10 single point with Bader charges (66 atoms, 60 k-points): 44 s on 16 vCPUs (Intel Xeon)."]}}